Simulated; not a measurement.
{"property": "core-level binding energies and their shifts (XPS)", "surface": "bare InP(110)", "species": "What this step leaves on the surface.", "step": "Dissociative adsorption, on bare InP(110): InMe₃ dissociates at its bond to Me", "equation": "InMe₃ → InMe₂* + Me*", "notation": "A star marks what is bound to the surface. Me is methyl.", "molecules": ["InMe₃, trimethylindium (TMIn)"], "structure_from": "r²SCAN+rVV10 in our DFT code relaxed it, after a search with a learned potential. Nothing here shows that the step occurs, and the product may have lower forms.", "series": ["Core levels after a step on several surfaces: InMe₃ dissociates at its bond to Me, changing the surface", "Core levels after a step on bare InP(110): MMe₃ dissociates at its bond to Me, changing the central atom M"], "slab": "The slab was cut from the bulk crystal, with 5 atomic layers and a bare, relaxed back. The lowest 2 are held. Here its cell has 31 In, 30 P, 3 C and 9 H in all, on 1.47 nm², which makes 0.68 of the added species per nm².", "definition": "A binding energy is the energy that takes one electron out of that atom's core shell, with the other electrons relaxed and the nuclei held, as in the main line of an X-ray photoelectron spectrum (XPS). It counts from the clean face's vacuum level, with the substrate's own lines held where they are on the clean face, as spectra are aligned in practice. A measured spectrum counts from the sample's Fermi level, and so lies several eV lower, so it's the distances between the lines here, the substrate's included, that compare with one. A shift is this line less the other, so that a positive one is a higher binding energy. Its initial-state part is the change in the depth of the shell's Kohn–Sham level without a hole, and its final-state part is the rest, which is negative where the hole is better screened. Satellites, multiplets and vibrations are left out.", "method": "Plane-wave PAW DFT in VASP 6.6.1, in r²SCAN, HSE06 and PBEsol, all on that one structure, with a cutoff of 450 eV, real-space projectors, Gaussian smearing of 0.05 eV, a shifted 2×2 mesh, and the Coulomb kernel cut off across the vacuum. The PAW files are In_d, P_GW, C and H. Each energy is the difference of two self-consistent total energies, with and without the hole (ΔSCF). The hole is spherical and has no spin, and the rest of the core is frozen. The runs have no spin. The electron leaves the slab. Our own classical correction turns the thin slab, with a hole in every cell, into a thick solid with one hole. It treats the hole as a charge in a layered dielectric (after Komsa and Pasquarello, Phys. Rev. Lett. 110, 095505, 2013), whose permittivity is the slab's own answer to a field in r²SCAN. With a hole the bands' fillings are held, with few or no empty bands, so VASP's warnings of too few bands and of their order are expected. The energy is minimised until a step gains under 3 meV, or for at most 16 steps (twice, if those still gain over 30), in PBEsol from the ground state's orbitals, and then in each other functional from the last one's. That aims at the state which grows out of the ground state, though where the hole pulls an empty level down, electrons can drift into it. HSE06 took one point of that mesh, plus r²SCAN's change from there to the whole mesh. Charges are Bader's, from critic2, and count the hole's own. They're only a rough guide to a shift, since a hole makes its atom's basin swell, and the border between two atoms of one element moves easily. So a species' gain of Bader electrons overstates what the hole draws from the slab, most of all where its atom is bonded to the surface. A bond here is a distance within about 0.4 Å of the sum of two covalent radii.", "scale": "The calculation gives only differences, so each functional is made to match one measured line of each element, which no shift depends on: In 3d5/2 at 443.9 eV from the Fermi level in indium (as given by the X-Ray Data Booklet), with HSE06 made to match r²SCAN on InMe3 gas instead; C 1s at 290.84 eV in CH4 gas (as given by Wang and Chong, 2025); P 2p3/2 at 137.04 eV in PH3 gas (our estimate from the 136.87 eV of Perry et al., 1974, on a later calibration). ", "known_errors": "Our lab check was on bare and ended faces of Si, Ge, diamond and SiC, small organic molecules on Si and Ge, and bare III–V faces. r²SCAN missed 31 measured shifts between two lines of one element in one sample by 0.12 eV on average, or 25% of their mean size (HSE06 by 0.12 eV and PBEsol by 0.14 eV), and by 0.6 at most, and had the right sign in 24 of the 25 of 0.2 eV or more. It missed 6 distances between lines of unlike elements by 0.17 eV on average, or 0.06% (HSE06 by 0.16 eV and PBEsol by 0.24 eV), and by 0.3 at most. In a change of those from one species or surface to another it missed by 0.23 eV, or 25% of the changes' mean size. That met our own marks. It had no case like this one, with such a species on this sort of substrate, so these values' errors may be larger. The scale of In is set in a metallic crystal, and carries over to other materials less well. On such scales r²SCAN's binding energies of gases were off from measurements by -0.1 to +0.1 eV for Sn, -1.2 to -0.3 eV for Ti, -1.1 to -0.3 eV for Cr, +0.3 to +0.4 eV for Fe and +0.2 to +0.9 eV for Co (at most 0.3%), and no other element was tested. A distance between such a line and another element's has that error too, and shifts between like compounds should be surer. On the molecules by which we chose the PAW files, r²SCAN's shifts differed on average from those of all-electron PySCF, whose whole core relaxes, by 0.04 eV for In (2%; 3 molecules; 0.08 eV in the final-state part alone), 0.05 eV for C (1%; 10 molecules; 0.03 eV in the final-state part alone) and 0.25 eV for P (7%; 6 molecules; 0.10 eV in the final-state part alone). In tests on a few insulators and semiconductors, a line moved by 0.03 eV on average and 0.16 at most with the holes twice as far apart, at the same coverage (21 holes, in PBEsol); by 0.03 eV on average and 0.10 at most with a thicker slab (9 holes, in PBEsol); by 0.01 eV on average and 0.08 at most with a finer k-mesh (15 holes, in PBEsol); by 0.03 eV on average and 0.13 at most with a cutoff of 600 eV and exact projectors (9 holes, in r²SCAN). Between our thin slabs of one compound, the distance of the substrate's own lines from each other varies by up to about 0.4 eV (0.7 in SrTiO₃). No shift of a surface species from a free molecule was checked against measurements, and such a one also has the error of the face's vacuum level. The lines are for this coverage, and include the field of the species in the other cells. In three PBEsol tests outside metals, a quarter of the coverage moved a line by 0.14 to 0.37 eV, or 14 to 27% of the species' change to the vacuum level. A line also depends on its structure: bonds 0.02 Å shorter moved one molecule's Hf 4f by 0.22 eV.", "substrate": {"about": "Its own lines are of a hole on one atom near the clean slab's middle, which is only 4 Å under its outermost atoms, moved by their initial-state shifts to the mean of that element's atoms there.", "binding_energy_eV": {"In 3d5/2": {"r²SCAN": 449.21, "HSE06": 449.18, "PBEsol": 449.12}, "P 2p3/2": {"r²SCAN": 133.32, "HSE06": 133.34, "PBEsol": 133.51}}, "electronic_permittivity_in_the_slab's_middle_in_r²SCAN": 10.0, "change_of_the_vacuum_level_from_the_clean_face's_in_r²SCAN_eV": -0.35}, "lines": [{"line": "In 3d5/2", "atom": "In1", "which_is": "In in C2H6In, bonded to 2 C, and to 2 P of the surface", "atoms_like_it_with_itself": 1, "bond_lengths_ang": {"C": [2.16, 2.17], "surface P": [2.67, 2.83]}, "height_over_the_clean_face's_outermost_heavy_atom_ang": 1.6, "binding_energy_eV": {"r²SCAN": 449.36, "HSE06": 449.33, "PBEsol": 449.27}, "shifts": [{"from": "the substrate's own line", "eV": {"r²SCAN": 0.14, "HSE06": 0.15, "PBEsol": 0.15}, "initial-state_part_in_r²SCAN_eV": -0.31, "final-state_part_in_r²SCAN_eV": 0.45}, {"from": "free InMe3's In bonded to 3 C", "eV": {"r²SCAN": -1.14, "HSE06": -1.16, "PBEsol": -1.23}, "initial-state_part_in_r²SCAN_eV": 1.05, "final-state_part_in_r²SCAN_eV": -2.19}], "in_r²SCAN": {"bader_charge_without_and_with_the_hole_e": [1.14, 1.36], "species'_gain_of_bader_electrons_with_the_hole": 0.5, "correction_for_the_hole's_images_already_included_eV": 2.22}}, {"line": "C 1s", "atom": "C2", "which_is": "C in CH3, bonded to 3 H, and to In of the surface", "atoms_like_it_with_itself": 1, "bond_lengths_ang": {"H": [1.09, 1.09, 1.09], "surface In": [2.17]}, "height_over_the_clean_face's_outermost_heavy_atom_ang": 1.7, "binding_energy_eV": {"r²SCAN": 287.83, "HSE06": 287.82, "PBEsol": 287.94}, "shifts": [{"from": "free InMe3's C bonded to 3 H and In", "eV": {"r²SCAN": -1.52, "HSE06": -1.57, "PBEsol": -1.53}, "initial-state_part_in_r²SCAN_eV": 0.31, "final-state_part_in_r²SCAN_eV": -1.83}], "in_r²SCAN": {"bader_charge_without_and_with_the_hole_e": [-0.32, -1.23], "species'_gain_of_bader_electrons_with_the_hole": 0.42, "correction_for_the_hole's_images_already_included_eV": 2.27}}, {"line": "C 1s", "atom": "C3", "which_is": "C in C2H6In, bonded to 3 H and In", "atoms_like_it_with_itself": 1, "bond_lengths_ang": {"H": [1.09, 1.09, 1.09], "In": [2.16]}, "height_over_the_clean_face's_outermost_heavy_atom_ang": 3.2, "binding_energy_eV": {"r²SCAN": 288.67, "HSE06": 288.68, "PBEsol": 288.73}, "shifts": [{"from": "free InMe3's C bonded to 3 H and In", "eV": {"r²SCAN": -0.68, "HSE06": -0.71, "PBEsol": -0.74}, "initial-state_part_in_r²SCAN_eV": 0.88, "final-state_part_in_r²SCAN_eV": -1.56}], "in_r²SCAN": {"bader_charge_without_and_with_the_hole_e": [-0.37, -1.21], "species'_gain_of_bader_electrons_with_the_hole": 0.31, "correction_for_the_hole's_images_already_included_eV": 2.53}}, {"line": "C 1s", "atom": "C4", "which_is": "C in C2H6In, bonded to 3 H and In", "atoms_like_it_with_itself": 1, "bond_lengths_ang": {"H": [1.09, 1.09, 1.09], "In": [2.17]}, "height_over_the_clean_face's_outermost_heavy_atom_ang": 1.6, "binding_energy_eV": {"r²SCAN": 288.79, "HSE06": 288.8, "PBEsol": 288.81}, "shifts": [{"from": "free InMe3's C bonded to 3 H and In", "eV": {"r²SCAN": -0.56, "HSE06": -0.59, "PBEsol": -0.67}, "initial-state_part_in_r²SCAN_eV": 1.36, "final-state_part_in_r²SCAN_eV": -1.92}], "in_r²SCAN": {"bader_charge_without_and_with_the_hole_e": [-0.35, -1.22], "species'_gain_of_bader_electrons_with_the_hole": 0.28, "correction_for_the_hole's_images_already_included_eV": 2.27}}, {"line": "In 3d5/2", "atom": "In5", "which_is": "surface In bonded to 3 P, and to C of the species", "atoms_like_it_with_itself": 1, "bond_lengths_ang": {"P": [2.59, 2.61, 2.68], "species C": [2.17]}, "height_over_the_clean_face's_outermost_heavy_atom_ang": 0.0, "binding_energy_eV": {"r²SCAN": 448.82, "HSE06": 448.79, "PBEsol": 448.78}, "shifts": [{"from": "the substrate's own line", "eV": {"r²SCAN": -0.39, "HSE06": -0.39, "PBEsol": -0.34}, "initial-state_part_in_r²SCAN_eV": -0.65, "final-state_part_in_r²SCAN_eV": 0.26}], "in_r²SCAN": {"bader_charge_without_and_with_the_hole_e": [1.02, 1.2], "correction_for_the_hole's_images_already_included_eV": 2.07}}, {"line": "P 2p3/2", "atom": "P6", "which_is": "surface P bonded to 3 In, and to In of the species", "atoms_like_it_with_itself": 2, "bond_lengths_ang": {"In": [2.5, 2.56, 2.68], "species In": [2.67]}, "height_over_the_clean_face's_outermost_heavy_atom_ang": -0.1, "binding_energy_eV": {"r²SCAN": 133.28, "HSE06": 133.3, "PBEsol": 133.47}, "shifts": [{"from": "the substrate's own line", "eV": {"r²SCAN": -0.04, "HSE06": -0.04, "PBEsol": -0.04}, "initial-state_part_in_r²SCAN_eV": -0.14, "final-state_part_in_r²SCAN_eV": 0.1}], "in_r²SCAN": {"bader_charge_without_and_with_the_hole_e": [-0.96, -0.95], "range_of_the_like_atoms'_initial-state_shifts_from_this_one_eV": [0.0, 0.18], "correction_for_the_hole's_images_already_included_eV": 2.04}}], "agreement_of_the_functionals": {"shifts_whose_sign_they_agree_on": 6, "shifts_whose_sign_they_disagree_on": 0, "other_shifts_within_0.1_eV_of_zero_in_one_or_more": 1, "their_mean_span": "0.05 eV, or 8% of the shifts' mean size"}, "clean_face's_top_atoms'_binding_energies_in_r²SCAN_eV": ["P bonded to 3 In, 0.0 Å deep: 133.15", "In bonded to 3 P, 0.7 Å deep: 449.51"], "structure": {"about": "In Å, with z along the outward normal. The atoms with lines are numbered, and the rest of the species and the slab's nearest atoms follow.", "cell_ang": [[12.486, 0.0, 0.0], [0.0, 11.772, 0.0], [0.0, 0.0, 23.0]], "atoms": ["In1 0.00 0.00 0.00", "C2 3.92 -3.47 0.11", "C3 -0.11 -1.52 1.52", "C4 -0.14 2.17 -0.01", "In5 4.09 -2.25 -1.67", "P6 1.85 -0.78 -1.77", "H -0.95 -1.33 2.19", "H 0.81 -1.53 2.10", "H -0.24 -2.50 1.05", "H 4.72 -4.21 0.13", "H 2.96 -3.99 0.11", "H 4.00 -2.83 0.99", "H -1.03 2.38 -0.60", "H -0.25 2.63 0.97", "H 0.78 2.52 -0.47", "In -0.13 -2.12 -2.53", "In -0.14 4.08 -2.24", "In 1.92 0.67 -3.88", "P 6.08 -0.58 -1.57", "P 4.03 -3.64 -3.87", "P -2.09 -0.76 -1.75", "P 1.97 5.31 -1.65", "P 6.11 -6.50 -1.65", "P -2.25 5.31 -1.65", "P -0.13 2.19 -3.93"]}, "run_times": ["the ground state of a slab in VASP, in PBEsol and then r²SCAN, with its answer to a field (73 atoms): 721 s on 16 vCPUs (Intel Xeon).", "the ground state of a slab in VASP, in PBEsol and then r²SCAN and then HSE06 (73 atoms): 1,192 s on 16 vCPUs (Intel Xeon).", "a core hole of a slab in VASP, in PBEsol and then r²SCAN, 6 runs (73 atoms): 398 to 1,000 s each on 16 vCPUs (AMD EPYC, Intel Xeon).", "a core hole of a slab in VASP, in PBEsol and then r²SCAN and then HSE06, 6 runs (73 atoms): 819 to 1,520 s each on 16 vCPUs (AMD EPYC, Intel Xeon)."]}